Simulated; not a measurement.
{"formula": "Ca3Sb2", "space_group": "P-3m1", "property": "spin–orbit splittings at the band edges", "method": {"name": "r²SCAN with spin–orbit coupling", "program": "dft", "known_error": "In our tests on 11 semiconductors with no atom heavier than tellurium, r²SCAN's split-off energies were typically 5% under the measured ones (in Carrier and Wei, arXiv:cond-mat/0403409), while its gaps are usually too narrow, and its spin splittings have had only one test against measurement (Sakano et al., arXiv:1205.3005)."}, "notes": ["The bands, and so the gap, were made self-consistent with spin–orbit coupling, with no atom moved.", "The crystal has an inversion, which with time reversal keeps every level twofold, so no band's spins are split.", "The remaining notes are on the crystal's structure and ground state.", "Without spin–orbit coupling, a narrow gap in r²SCAN+rVV10 of a compound of Sb, Te, Hg or Tl can be too wide as well as too narrow."], "caution": "The crystal's structure or ground state is in some doubt; see the notes after the results.", "values": {"r²SCAN_gap_without_the_coupling_eV": 1.1, "r²SCAN_gap_with_the_coupling_eV": 1.06, "valence_top_at": "Γ", "conduction_bottom_at": "K", "valence_spin_splitting_meV": 0, "valence_spin_splitting_coefficient_α_eV_Å": 0, "conduction_spin_splitting_meV": 0, "conduction_spin_splitting_coefficient_α_eV_Å": 0}, "structure": {"cell": {"a": 5.123, "c": 7.342}, "sites": [["Ca", "1a", 0, 0, 0], ["Ca", "2d", "1/3", "2/3", 0.337], ["Sb", "2d", "1/3", "2/3", 0.7779]], "relaxed_in": "r²SCAN+rVV10", "starting_structure": "a guess, made by putting other elements into another crystal's structure, and relaxing or resizing it with learned potentials"}, "ground_state": {"method": "r²SCAN+rVV10", "program": "dft", "energy_above_hull_meV_per_atom": 31, "magnetic_order": "none"}, "notes_on_the_results": {"notes": ["Without the coupling, neither edge is a threefold level that lies clear of the other bands, so no split-off energy is given.", "The remaining notes are on the crystal's structure and ground state.", "Another structure of this formula, one built by analogy with a form of Ca₂CdSb₂, in space group Pnma, lies 28 meV per atom below the crystal."]}, "run_times": {"this_property": ["r²SCAN single point, 2 runs (5 atoms): 7 s (75 k-points) and 11 s (288 k-points) on 4 vCPUs (AMD EPYC).", "r²SCAN single point with band energies, 2 runs (5 atoms, 75 k-points): 6 s (bands at 16 k-points) and 11 s (bands at 61 k-points) on 4 vCPUs (AMD EPYC).", "r²SCAN+SOC single point with band energies (5 atoms, 75 k-points, with a search for the band edges over many further k-points): 6 s on 16 vCPUs (AMD EPYC).", "Together these used 3.9 vCPU-minutes."]}}